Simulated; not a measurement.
{"formula": "Mg2ZnGa", "space_group": "P2_1/m", "property": "electron–phonon coupling and superconductivity", "method": {"name": "An attempt at harmonic phonons and their coupling to the electrons by linear response in r²SCAN, without spin–orbit coupling", "program": "dft", "known_error": "In our tests, several metals that have been made had an imaginary phonon in PBEsol, and of the 48 that didn't, three had one in r²SCAN."}, "structure": {"cell": {"a": 5.384, "b": 4.256, "c": 6.759, "beta": 107.99}, "sites": [["Mg", "2e", 0.1786, 0.25, 0.4238], ["Mg", "2e", 0.1866, 0.25, 0.9189], ["Zn", "2e", 0.6378, 0.25, 0.2867], ["Ga", "2e", 0.6451, 0.25, 0.7844]], "relaxed_in": "r²SCAN", "starting_structure": "a calculated one from the Alexandria database"}, "values": {"electron_phonon_coupling_lambda": null, "superconducting_temperature_K": null}, "ground_state": {"method": "r²SCAN", "program": "dft", "energy_above_hull_meV_per_atom": 28, "magnetic_order": "none"}, "notes_on_the_results": {"notes": ["No value is given. In r²SCAN it has an imaginary harmonic phonon, of 5.8i meV at q = (0, 0.5, 0) in the reciprocal axes of the cell that is given. The crystal may distort, or be held by its atoms' own motion, or the functional may be wrong. Over the two modes of that frequency, Mg has 39% of the atoms' mean square displacement, Zn 33% and Ga 28%. That displacement is 66% in the plane of a and c and 34% along b. Of the mean square motion between Mg and its nearest neighbours (Zn and Ga), 3% is along the bonds and the rest across them."]}, "run_times": {"this_property": ["r²SCAN single point (8 atoms, 72 k-points): 6 s on 4 vCPUs (Intel Xeon).", "r²SCAN single point (8 atoms, 560 k-points): 9 s on 16 vCPUs (Intel Xeon).", "r²SCAN relaxation, 2 runs (8 atoms): 10 s (240 k-points, 6 steps) and 11 s (560 k-points, 5 steps) on 16 vCPUs (Intel Xeon).", "r²SCAN DFPT electron–phonon coupling with its ground state, Boltzmann resistivity and Eliashberg equations, stopped early after an imaginary phonon (8 atoms, 324 k-points, 12-point q-mesh): 3.2 min on 60 vCPUs (Intel Xeon).", "Together these used 3.3 vCPU-hours."]}}